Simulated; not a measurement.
{"series": "SiBr3Cl*, on the clean faces of conductors", "what_changes": "the face", "about": "These values are gathered from the members' own records, and the series may have further members that aren't given here. A pair of members is compared in the methods that have both. The methods disagree on it if two put it in opposite orders, each by more than any stated margin, and it's otherwise too close to tell if one is within that margin. Signs are counted likewise. A percentage is null where the mean size is within the margin. Agreement between methods doesn't show that they're right.", "quantities": [{"quantity": "the energy of SiBr3Cl(g) → SiBr3Cl*, in eV", "methods_and_checks": ["Plane-wave PAW DFT. rev-vdW-DF2 made the structures and vibrations, from starts that learned potentials proposed, and r²SCAN+rVV10, optB88-vdW and RPBE are single points on those structures. optB88-vdW is close kin to rev-vdW-DF2, so their agreement shows little, and RPBE has no dispersion, so it binds large fragments too weakly. A star marks what is adsorbed. Each fragment is alone in its cell on a clean face, where a film that grows is crowded and rough. Energies are electronic, with no zero-point energy unless they say so. Against 9 binding energies of H, O and small molecules on Ru, Rh and Ir, derived from measurements, the mean absolute error was 0.33 eV (29% of the mean size) in rev-vdW-DF2, 0.49 (43%) in r²SCAN+rVV10, 0.33 (29%) in optB88-vdW and 0.29 (25%) in RPBE. In rev-vdW-DF2, all of them were too strong. RPBE's error is mostly that of NH₃ and two alkanes, which it binds too weakly or not at all. In rev-vdW-DF2, 7 differences between them of over 0.2 eV (0.61 on average) were 25% off, and 100% had the right sign. So rev-vdW-DF2 missed our pass mark (0.2 eV and 25%, with differences under 50% off and 85% right in sign). Trends between faces are barely tested. No measured case had a halogen, a precursor or a large ligand, or was on Mo or a compound."], "members": [{"member": "C49-TiSi₂(021)", "rev-vdW-DF2": -0.44, "r²SCAN+rVV10": -0.45, "optB88-vdW": -0.55, "RPBE": 0.23}, {"member": "C54-TiSi₂(111)", "rev-vdW-DF2": -0.47, "r²SCAN+rVV10": -0.48, "optB88-vdW": -0.59, "RPBE": 0.26}, {"member": "HfSi(210)", "rev-vdW-DF2": -0.88, "r²SCAN+rVV10": -0.87, "optB88-vdW": -0.97, "RPBE": 0.12}, {"member": "Mo₃Si(110)", "rev-vdW-DF2": -0.63, "r²SCAN+rVV10": -0.66, "optB88-vdW": -0.71, "RPBE": 0.42}, {"member": "NbSi₂(10-12)", "rev-vdW-DF2": -0.5, "r²SCAN+rVV10": -0.51, "optB88-vdW": -0.62, "RPBE": 0.26}, {"member": "ScSi(010)", "rev-vdW-DF2": -3.23, "r²SCAN+rVV10": -3.12, "optB88-vdW": -3.43, "RPBE": -2.0}, {"member": "TaSi₂(10-12)", "rev-vdW-DF2": -0.51, "r²SCAN+rVV10": -0.52, "optB88-vdW": -0.63, "RPBE": 0.27}, {"member": "TiSi(210)", "rev-vdW-DF2": -0.76, "r²SCAN+rVV10": -0.74, "optB88-vdW": -0.86, "RPBE": 0.19}, {"member": "ZrSi₂(021)", "rev-vdW-DF2": -0.48, "r²SCAN+rVV10": -0.49, "optB88-vdW": -0.6, "RPBE": 0.35}, {"member": "hexagonal MoSi₂(10-11)", "rev-vdW-DF2": -0.52, "r²SCAN+rVV10": -0.54, "optB88-vdW": -0.65, "RPBE": 0.27}, {"member": "tetragonal MoSi₂(110)", "rev-vdW-DF2": -2.47, "r²SCAN+rVV10": -2.31, "optB88-vdW": -2.51, "RPBE": -0.93}, {"member": "tetragonal MoSi₂(112)", "rev-vdW-DF2": -0.53, "r²SCAN+rVV10": -0.55, "optB88-vdW": -0.64, "RPBE": 0.26}, {"member": "tetragonal WSi₂(112)", "rev-vdW-DF2": -0.52, "r²SCAN+rVV10": -0.53, "optB88-vdW": -0.64, "RPBE": 0.27}], "agreement": {"margin": 0.05, "all methods but RPBE": {"on_each_member's_sign": {"agree": 13, "disagree": 0}, "on_each_pair's_order": {"agree": 55, "disagree": 0, "too_close_to_tell": 23}}, "all methods": {"on_each_member's_sign": {"agree": 2, "disagree": 11}, "on_each_pair's_order": {"agree": 41, "disagree": 8, "too_close_to_tell": 29}}, "r²SCAN+rVV10 against rev-vdW-DF2": {"on_each_member's_sign": {"agree": 13, "disagree": 0}, "on_each_pair's_order": {"agree": 56, "disagree": 0, "too_close_to_tell": 22}, "mean_difference": 0.0131, "mean_absolute_difference_as_percent_of_the_mean_size": 3.6, "mean_absolute_difference_in_changes_between_members_as_percent_of_their_mean_size": 6.8}, "optB88-vdW against rev-vdW-DF2": {"on_each_member's_sign": {"agree": 13, "disagree": 0}, "on_each_pair's_order": {"agree": 55, "disagree": 0, "too_close_to_tell": 23}, "mean_difference": -0.112, "mean_absolute_difference_as_percent_of_the_mean_size": 12.2, "mean_absolute_difference_in_changes_between_members_as_percent_of_their_mean_size": 4.8}, "RPBE against rev-vdW-DF2": {"on_each_member's_sign": {"agree": 2, "disagree": 11}, "on_each_pair's_order": {"agree": 41, "disagree": 8, "too_close_to_tell": 29}, "mean_difference": 0.916, "mean_absolute_difference_as_percent_of_the_mean_size": 99.7, "mean_absolute_difference_in_changes_between_members_as_percent_of_their_mean_size": 33.7}}}]}